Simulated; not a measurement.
{"formula": "LiSr2ScSi2", "space_group": "Ibam", "property": "electric field gradients and quadrupole couplings", "method": {"name": "r²SCAN", "program": "dft", "known_error": "In our tests on 74 crystals, 83 quadrupole couplings of various elements lay typically 10% from the measured ones, and within 25% four times in five, though small ones can be far off."}, "notes": ["The gradients are for atoms at rest. Vzz is the tensor's principal value of largest size. A coupling is the size of eQVzz/h, for the isotope's tabulated quadrupole moment Q (Stone, IAEA, INDC(NDS)-0833, 2021).", "The remaining notes are on the crystal's structure and ground state.", "In an intermetallic compound, boride, carbide or silicide of a transition metal, the gap in r²SCAN can be too wide as well as too narrow."], "values": {"sites": {"Li": {"Vzz_1e21_V_per_m2": -0.091, "asymmetry": 0.8, "isotope": "7Li", "quadrupole_coupling_size_MHz": 0.088, "highest_NQR_line_MHz": 0.048}, "Sr": {"Vzz_1e21_V_per_m2": 1.73, "asymmetry": 0.11, "isotope": "87Sr", "quadrupole_coupling_size_MHz": 12.8, "highest_NQR_line_MHz": 2.12}, "Sc": {"Vzz_1e21_V_per_m2": -2.47, "asymmetry": 0.65, "Vzz_axis": "along c", "isotope": "45Sc", "quadrupole_coupling_size_MHz": 13.1, "highest_NQR_line_MHz": 2.69}, "Si": {"Vzz_1e21_V_per_m2": 2.94, "asymmetry": 0.33}}}, "structure": {"cell": {"a": 6.577, "b": 14.423, "c": 6.604}, "sites": [["Li", "4a", 0, 0, 0.25], ["Sr", "8j", 0.2169, 0.1702, 0], ["Sc", "4b", 0.5, 0, 0.25], ["Si", "8j", 0.237, 0.396, 0]], "relaxed_in": "r²SCAN", "starting_structure": "a guess, made by putting other elements into another crystal's structure, and relaxing or resizing it with learned potentials"}, "ground_state": {"method": "r²SCAN", "program": "dft", "energy_above_hull_meV_per_atom": 0, "magnetic_order": "none"}, "run_times": {"this_property": ["r²SCAN single point with electric field gradients (12 atoms, 128 k-points): 24 s on 4 vCPUs (Intel Xeon)."]}}